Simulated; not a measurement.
{"formula": "BiMg2FeO6", "space_group": "R3", "property": "magnetic ordering temperature, exchange couplings and magnons", "method": {"name": "r²SCAN+U (U = 2.5 eV on Fe) fit to collinear orders' energies, with a classical Monte Carlo", "program": "The DFT code and UppASD 6.0.2", "known_error": "On oxides and fluorides with a U it was mostly too low, and came within a quarter of the measured ordering temperature for 7 of 9 in our first test but only 1 of 11 in a second, where it gave 0.1 to 2 times the measured one, and it was far too high for a ferromagnetic iodide."}, "notes": ["The couplings are from the energies of collinear orders, with the relaxed crystal held. 18 runs were made, in cells of up to 40 atoms. The k-meshes have 24 to 49 points.", "The magnons are from linear spin-wave theory without anisotropy.", "The Curie–Weiss temperature is much rougher than an ordering temperature, and can have the wrong sign where couplings compete.", "A coupling's neighbours are the number of such pairs that an atom of its first site has, on average.", "With the same couplings, quantum spins S would have mean-field and Curie–Weiss temperatures (S + 1)/S times as large as these classical ones.", "With a U the couplings and magnons may still be too strong. Classical spins order too low, which can hide that in the temperature.", "The values leave out spin–orbit coupling.", "The remaining notes are on the crystal's structure and ground state.", "In our tests on oxides, the gap in r²SCAN with a U missed measured ones by 0.5 eV on average, and was about as often too wide as too narrow.", "r²SCAN+U can choose the wrong magnetic order, or give one to a crystal that really has none."], "caution": "Some of these results are doubtful; see the notes after them.", "structure": {"cell": {"a": 5.235, "c": 14.054}, "sites": [["Bi", "3a", 0, 0, 0], ["Mg", "3a", 0, 0, 0.2082], ["Mg", "3a", 0, 0, 0.7088], ["Fe", "3a", 0, 0, 0.4973], ["O", "9b", 0.0091, 0.6986, 0.1042], ["O", "9b", 0.0391, 0.3707, 0.2687]], "relaxed_in": "r²SCAN+U (U = 2.5 eV on Fe)", "starting_structure": "a calculated one from the Alexandria database"}, "values": {"neel_temperature_K": 14, "mean_field_temperature_K": 30, "curie_weiss_temperature_K": -65, "model_keeps_the_order": true, "magnon_bandwidth_meV": 5.2, "fastest_magnon_speed_km_per_s": 3.1, "slowest_magnon_speed_km_per_s": 0.43, "mean_spins_with_what_they_induce_μB": {"Fe": 5.0}, "chief_couplings": [{"pair": "Fe–Fe", "distance_Å": 5.24, "neighbours": 6, "spins": "67% opposed", "J_meV": -1.13}, {"pair": "Fe–Fe", "distance_Å": 5.58, "neighbours": 6, "spins": "67% opposed", "J_meV": -1.86}, {"pair": "Fe–Fe", "distance_Å": 7.65, "neighbours": 6, "spins": "parallel", "J_meV": 0.26}, {"pair": "Fe–Fe", "distance_Å": 9.07, "neighbours": 6, "spins": "67% opposed", "J_meV": -0.06}, {"pair": "Fe–Fe", "distance_Å": 9.27, "neighbours": 6, "spins": "67% opposed", "J_meV": -0.01}]}, "ground_state": {"method": "r²SCAN+U", "program": "dft", "energy_above_hull_meV_per_atom": 21, "magnetic_order": "antiferromagnetic"}, "notes_on_the_results": {"notes": ["They are fitted to E = −Σ J e·e over pairs of unit vectors, so a positive J favours parallel spins. There are 6 couplings, out to 9.3 Å, which take in those of longer bonds. Of the couplings, 1 is too small to tell from none, and taken as none. The fit misses the energies by 0.01 meV per spin, where those energies span 12 meV per spin.", "All of one atom's couplings add up to: Fe +7.69 meV. In such a sum each counts as positive where it favours this order. In the model, parallel spins lie 12 meV per spin above this order, with the structure held.", "In the model this order is stable against every small turn, so no spiral, canting or other order lies lower.", "Couplings that oppose this order cancel 44% of those that favour it. The Monte Carlo's figure is sensitive to errors in that share."]}, "run_times": {"this_property": ["r²SCAN+U single point, 16 runs (spin-polarised): from 12 s (20 atoms, 48 k-points) to 35 s (40 atoms, 24 k-points) on 16 vCPUs, summing to 5.3 min.", "r²SCAN+U single point, 2 runs (20 atoms, 49 k-points, spin-polarised): 16 to 20 s each on 4 vCPUs (AMD EPYC).", "UppASD, classical Heisenberg Monte Carlo temperature scan with the model's ground state and spin waves (2 spins and 30 couplings per cell, supercells of some thousands of spins): 22 s on 16 vCPUs (AMD EPYC).", "Together these used 93 vCPU-minutes."]}}